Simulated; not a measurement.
{"formula": "AgAuZnAl", "space_group": "F-43m", "property": "optical response and colour of a metal", "method": {"name": "r²SCAN", "program": "dft", "known_error": "In our tests on 21 metals, its reflectance near 633 nm missed the measured one by 4 percentage points in the median, but by 19 to 28 in copper, TiN and AuAl₂, and in an earlier test by 38 in VN."}, "notes": ["The spectrum is that of independent particles, without local fields or spin–orbit coupling. The free electrons' damping isn't calculated, but taken as 0.1 eV. The transitions between bands are smeared by 0.1 eV, and their lifetimes, which would smooth peaks and dips, are left out.", "A reflectance is a flat surface's at normal incidence, and the colour is that of its mirror reflection in daylight. They and ε are means over polarisations. The film is free-standing and has that mean ε, and the sunlight is AM1.5G. The sphere is far smaller than the wavelength, and a value for a range is a mean over photon energy.", "r²SCAN puts the filled d bands of Ag and Au too high, so any transitions from them begin too low, in a true metal by some tenths of an eV.", "The lowest plasmon is taken as the first energy at which ε₁ rises through zero with an ε₂ under 2, or under 5 if that zero is sharp. The strongest peak of energy loss can lie far higher. Over 8 eV ε₁ often grazes zero, so the plasmon can be many eV wide, and another zero could have counted. Its energy hasn't been tested against measurement."], "values": {"unscreened_plasma_energy_of_free_electrons_eV": 8.34, "lowest_plasmon_eV": 11.84, "interband_onset_eV": null, "reflectance_percent": {"450 nm": 66, "550 nm": 66, "633 nm": 66, "650 nm": 66}, "permittivity_at_633_nm": {"ε1": -10, "ε2": 26}, "interband_ε2": {"0.5 eV": 31, "0.75 eV": 6.2, "1 eV": 2.2, "1.25 eV": 3.2, "1.5 eV": 21, "2 eV": 24, "3 eV": 14, "5 eV": 2.5}, "plasmonic_quality_−ε1/ε2_at_633_nm": 0.39, "colour_CIELAB": {"L*": 85, "a*": 0, "b*": 0, "C*": 0}, "sunlight_absorbed_by_an_opaque_piece_percent": 27, "daylight_through_a_10_nm_film_percent": 17, "absorption_of_a_small_sphere_in_water_um2_per_um3": {"400 to 700 nm": 12, "700 to 1350 nm": 4.8}, "mean_interband_ε2_from_800_to_2500_nm": 8.9}, "structure": {"cell": {"a": 6.31}, "sites": [["Ag", "4a", 0, 0, 0], ["Au", "4b", 0.5, 0.5, 0.5], ["Zn", "4c", 0.25, 0.25, 0.25], ["Al", "4d", 0.75, 0.75, 0.75]], "relaxed_in": "r²SCAN", "starting_structure": "a calculated one from the Alexandria database"}, "ground_state": {"method": "r²SCAN", "program": "dft", "energy_above_hull_meV_per_atom": 89, "magnetic_order": "none"}, "notes_on_the_results": {"notes": ["The mean ε₁ first rises through zero at 6.66 eV, but with an ε₂ of 2.9 that is too damped to count as a plasmon. With such a loss a zero counts only if its width is under a fifth of its energy, and this one's width is more than that energy. The lowest zero that is sharp, or has little loss, is the plasmon at 11.84 eV.", "Up to 8 eV, the mean ε₂ of the transitions between bands has a local peak of 27 at 1.8 eV. It is already over 1 at 0.3 eV, the lowest energy that is looked at, so no onset is given. A clear window, in which it stays under 1 just above the plasmon, is looked for only where the plasmon lies under 5 eV.", "Between 0.5 and 5 eV, a small sphere of it in water absorbs with its most prominent peak at 1.36 eV, where its cross-section for each volume is 11 μm² per μm³ and ε is −7.3 + 12i. By 5 eV that cross-section has risen further, to 205. The sphere's plasmon needs ε₁ near −3.5 and a small ε₂."]}, "run_times": {"this_property": ["r²SCAN single point with independent-particle optics (4 atoms, 1,024 k-points, 47 bands, k·p interpolation between the k-points): 21 s on 4 vCPUs (AMD EPYC)."]}}